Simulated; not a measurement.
{"formula": "LaAg5", "space_group": "P6/mmm", "property": "relaxed structure and formation energy", "method": {"name": "r²SCAN", "program": "dft", "known_error": "On alloys and other crystals with few anions or none in our tests, it missed measured formation enthalpies by 0.05 eV per atom and volumes by 1.5% on average. Its competing phases and elements may have used any of our builds. Put on one zero, their energies agreed within 0.13 meV per atom in nine of ten, but about one magnetic run in fifty ended in another state."}, "notes": ["A learned potential took the relaxation's first steps, and DFT finished it. No distortion of lower symmetry was looked for, except any that an order of spins or orbitals brings, so the crystal may be unstable against one.", "The hull is built from a list of measured and predicted phases of these elements, in the same method. Most of those were relaxed by a learned potential and then loosely by DFT, which in a few left the potential's cell as it was.", "In our tests the cohesive energies of 22 transition metals missed by 0.4 eV per atom on average, and a compound carries its elements' errors in proportion.", "The states at the Fermi level are averaged over about 0.1 eV.", "A label such as Ag1 counts that element's sites, in the structure's order.", "The formation energy is relative to double hcp La and fcc Ag."], "caution": "Some of these results are doubtful; see the notes after them.", "values": {"formation_energy_eV_per_atom": -0.112, "energy_above_hull_meV_per_atom": 83, "cohesive_energy_eV_per_atom": 3.16, "band_gap_eV": 0.0, "states_at_fermi_level_per_eV_per_atom": 0.45, "unenhanced_sommerfeld_coefficient_mJ_per_K2_per_mol_of_atoms": 1.05, "density_g_per_cm3": 8.7, "volume_Å3_per_atom": 21.57, "magnetic_order": "none", "dimensions_of_bonding": 3, "is_polar": false, "nearest_neighbours_Å": {"Ag–Ag": 2.72, "La–Ag": 3.36}, "neighbours": {"La": "14 Ag at 3.36 Å", "Ag1": "12 Ag at 3.06 Å and 2 La at 3.36 Å", "Ag2": "7 Ag (3 at 2.72, 1 at 2.80 and 3 at 3.06 Å) and 3 La at 3.36 Å"}, "lowest_mixture_of_other_formulas": [{"formula": "La14Ag51", "space_group": "P-6", "share_of_atoms": 0.774, "formation_energy_eV_per_atom": -0.253, "structure_is_from": "the Materials Project"}, {"formula": "Ag", "share_of_atoms": 0.226}], "energy_above_that_mixture_meV_per_atom": 83}, "structure": {"cell": {"a": 4.712, "c": 6.73}, "sites": [["La", "1a", 0, 0, 0], ["Ag", "1b", 0, 0, 0.5], ["Ag", "4h", "1/3", "2/3", 0.2921]], "relaxed_in": "r²SCAN", "before_relaxation": {"source": "a calculated one from the Alexandria database", "space_group": "P6/mmm", "cell": {"a": 4.816, "c": 6.538}, "sites": [["La", "1a", 0, 0, 0], ["Ag", "1b", 0, 0, 0.5], ["Ag", "4h", "1/3", "2/3", 0.2834]]}}, "notes_on_the_results": {"notes": ["Another structure of this formula, one from Alexandria in space group F-43m, lies 75 meV per atom below the crystal. That structure has a formation energy of −0.188 eV per atom and 20.4 Å³ per atom, and is listed with 6 atoms in its primitive cell. On its own mesh of k-points, that structure's gap is zero in r²SCAN.", "No lower state came from starting with parallel or opposed spins."]}, "run_times": {"relaxation_and_ground_state": ["The learned potential PET-MAD, first guess at the structure, which DFT may not use (6 atoms): 13 s on 4 vCPUs (AMD EPYC).", "r²SCAN single point, 8 runs: from 7 s (6 atoms, 384 k-points, light settings) to 28 s (12 atoms, 192 k-points, spin-polarised, light settings) on 4 vCPUs (Intel Xeon), summing to 1.9 min.", "r²SCAN single point, 2 runs (12 atoms, spin-polarised, light settings): 19 s (256 k-points) and 19 s (192 k-points) on 16 vCPUs (Intel Xeon).", "r²SCAN relaxation (6 atoms, 384 k-points, 6 steps): 19 s on 4 vCPUs (Intel Xeon).", "r²SCAN single point with band energies (6 atoms, 486 k-points, bands at 152 k-points): 21 s on 4 vCPUs (Intel Xeon).", "Together these used 21 vCPU-minutes."]}}